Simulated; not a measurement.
{"formula": "Na2Cd(PO4)F", "space_group": "Pnma", "property": "band gap", "method": {"name": "HSE06, without phonons or spin–orbit coupling, but for the values that name the coupling", "program": "dft", "known_error": "In our tests on crystals other than halides to which it gave 4 to 6 eV, HSE06 missed 14 measured band gaps by 0.4 eV on average, nearly always too narrow, and 28 edges of absorption by as much, either way."}, "notes": ["Coordinates of k are in the reciprocal axes of the conventional cell."], "structure": {"cell": {"a": 5.359, "b": 6.852, "c": 12.262}, "sites": [["Na", "8d", 0.2398, 0.009, 0.1744], ["Cd", "4c", 0.2716, 0.25, 0.4085], ["P", "4c", 0.2862, 0.25, 0.9228], ["O", "4c", 0.0769, 0.25, 0.5702], ["O", "4c", 0.1795, 0.25, 0.0394], ["O", "8d", 0.1986, 0.0682, 0.8593], ["F", "4c", 0.0042, 0.25, 0.265]], "relaxed_in": "r²SCAN", "starting_structure": "a calculated one from the Materials Cloud three-dimensional crystals database, as copied in the data set Massive Atomic Diversity"}, "values": {"band_gap_eV": 4.97, "gap_type": "indirect", "valence_top_at": "zone-boundary point k = (0, 0.5, 0.5)", "conduction_bottom_at": "Γ", "least_direct_gap_eV": 5.29, "least_direct_gap_at": "Γ", "band_gap_with_spin_orbit_eV": 4.96}, "ground_state": {"method": "r²SCAN", "program": "dft", "energy_above_hull_meV_per_atom": 0, "band_gap_eV": 3.81, "magnetic_order": "none"}, "notes_on_the_results": {"notes": ["The gap with spin–orbit coupling is HSE06's, less the 0.01 eV that the coupling takes from the gap in r²SCAN on this structure."]}, "run_times": {"this_property": ["HSE06 single point with band energies (36 atoms, 18 k-points, bands at 6 k-points): 36 s on 16 vCPUs (AMD EPYC).", "r²SCAN+SOC single point with band energies (36 atoms, 24 k-points, with a search for the band edges over many further k-points): 31 s on 16 vCPUs (AMD EPYC).", "Together these used 18 vCPU-minutes.", "Of these, the runs added for a study of the band edges with spin–orbit coupling (methods run: r²SCAN+SOC) used 8.3 vCPU-minutes.", "A calculation may also rest on runs that weren't added for it."]}}